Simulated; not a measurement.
{"formula": "Ca3Ni6Cu2Al", "space_group": "R-3m", "property": "plasma frequency and Fermi velocity", "method": {"name": "r²SCAN", "program": "The DFT code and BoltzTraP2 26.3.1", "known_error": "In our tests on 28 metals, its plasma frequencies missed the measured ones by 13% in the median and were mostly too high, most of all in the magnets Fe and FeSn, at 1.7 and 2.6 times the measured."}, "notes": ["BoltzTraP2 interpolated the bands from 396 irreducible k-points. The sums over the Fermi surface are at 300 K, without spin–orbit coupling. The plasma frequency is Drude's, unscreened. All electrons are taken to have one mean free path λ, which isn't calculated. Correlations that make electrons heavier are left out."], "structure": {"cell": {"a": 5.11, "c": 23.715}, "sites": [["Ca", "3a", 0, 0, 0], ["Ca", "6c", 0, 0, 0.1375], ["Ni", "18h", 0.1649, 0.8351, 0.2507], ["Cu", "6c", 0, 0, 0.3334], ["Al", "3b", 0, 0, 0.5]], "relaxed_in": "r²SCAN", "starting_structure": "a calculated one from the Open Quantum Materials Database"}, "values": {"plasma_frequency_eV": 2.91, "rms_fermi_velocity_1e5_m_per_s": 2.97, "resistivity_times_mean_free_path_1e-16_ohm_m2": 18.0, "lowest_plasma_frequency_eV": 2.67, "highest_plasma_frequency_eV": 3.34, "resistivity_times_mean_free_path_along_best_axis_1e-16_ohm_m2": 14.6, "resistivity_times_mean_free_path_along_worst_axis_1e-16_ohm_m2": 20.4}, "ground_state": {"method": "r²SCAN", "program": "dft", "energy_above_hull_meV_per_atom": 37, "magnetic_order": "none"}, "notes_on_the_results": {"notes": ["The plasma frequency is 2.67 eV in the ab plane and 3.34 along c, with a root mean square of 2.91. On their own k-mesh, these sums have 0.55 states per eV and atom at the Fermi level.", "The resistivity times λ is 20.4 × 10⁻¹⁶ Ω m² in the ab plane and 14.6 along c, with a harmonic mean of 18.0."]}, "run_times": {"this_property": ["r²SCAN single point with band energies (12 atoms, 256 k-points, bands at 58 k-points): 26 s on 4 vCPUs (AMD EPYC).", "r²SCAN single point with band energies, 4 runs (12 atoms, 256 k-points): from 15 s (bands at 132 k-points) to 27 s (bands at 320 k-points) on 16 vCPUs (AMD EPYC), summing to 88 s.", "BoltzTraP2, band interpolation and Boltzmann transport, 3 runs (12 atoms, 7 bands): from 3 s (58 irreducible k-points) to 5 s (396 irreducible k-points) on 4 vCPUs (AMD EPYC), summing to 11 s.", "Together these used 26 vCPU-minutes."]}}